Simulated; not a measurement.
{"formula": "Mn3CoB4", "space_group": "Pm", "property": "orbital make-up of the electronic states", "method": {"name": "r²SCAN, with Löwdin's projections of the states", "program": "our DFT code", "known_error": "In our tests on 61 crystals, our DFT code and VASP agreed within 0.05 eV on a centre and 1 point on a share nine times in ten, but another choice of orbitals often changes a share by 10 to 60% of itself, and typically moves a centre by 0.1 eV, or by 0.3 for an early metal's d and 0.7 for a metal's p."}, "notes": ["Our DFT code projects the states on free atoms' orbitals, made orthogonal by Löwdin's method, and our own script averages over energy, so counts and shares are approximate.", "A shell's centre is the mean energy of the middle 80% of its filled states, over all its element's atoms, and its marks are the means around their 10% and 90% points. Its count includes its share of the bonds, so a formally empty shell has one too.", "Energies are from the Fermi level, and states are counted down to −12 eV, or −17 for B 2p. A shell may have gaps between its marks, so its centre is a mean and needn't be a level. Weight in a distant band can pull a mark far out, and the centre too.", "Densities of states are of both spins, and are converged to about 5%, except beside narrow peaks and in dips. Those at the Fermi level are averaged over about 0.1 eV, so beside a steep edge they take in its tail.", "The rest of the states lies in shells that aren't named, such as most elements' outer s, or in no orbital, as between the atoms. Most metals' empty p shells aren't projected on, so their neighbours' counts and shares take in part of that weight.", "The remaining notes are on the crystal's structure and ground state.", "r²SCAN puts the magnetic metals Cr, Fe and Co too low in energy beside many of their compounds, so one that has been made can seem unstable, most of all where that element is among its competing phases.", "r²SCAN can give a metal moments that are too large, or that the real one lacks, and can choose the wrong order."], "structure": {"cell": {"a": 4.052, "b": 2.979, "c": 5.414, "beta": 90.5}, "sites": [["Mn", "1a", 0, 0, 0], ["Mn", "1a", 0.2516, 0, 0.5003], ["Mn", "1b", 0.4935, 0.5, 0.8519], ["Co", "1b", 0.754, 0.5, 0.352], ["B", "1a", 0.4966, 0, 0.1486], ["B", "1a", 0.7571, 0, 0.6363], ["B", "1b", 0.2605, 0.5, 0.217], ["B", "1b", 0.9886, 0.5, 0.7064]], "relaxed_in": "r²SCAN", "starting_structure": "a calculated one from the Open Quantum Materials Database"}, "values": {"filled_shells": {"Mn 3d": {"electrons_per_atom": 5.8, "centre_eV": -2.78, "lower_mark_eV": -5.8, "upper_mark_eV": -0.8}, "Co 3d": {"electrons_per_atom": 7.8, "centre_eV": -2.57, "lower_mark_eV": -5.3, "upper_mark_eV": -0.7}, "B 2p": {"electrons_per_atom": 2.7, "centre_eV": -5.5, "lower_mark_eV": -9.9, "upper_mark_eV": -2.5}}, "states_at_the_fermi_level_per_eV_per_atom": 0.32, "mean_states_per_eV_per_atom_in_ranges_from_the_fermi_level": {"−1.5 to 0 eV": 0.62, "−0.3 to 0 eV": 0.33, "0 to 0.3 eV": 0.41, "0 to 1.5 eV": 0.51}, "shares_at_the_fermi_level_percent": {"Mn 3d": 60, "Co 3d": 25, "B 2p": 12, "the rest": 4}, "states_at_the_fermi_level_per_eV_per_atom_of_its_element": {"Mn 3d": 0.51, "Co 3d": 0.62, "B 2p": 0.073}}, "ground_state": {"method": "r²SCAN", "program": "our DFT code", "energy_above_hull_meV_per_atom": 38, "magnetic_order": "ferromagnetic"}, "notes_on_the_results": {"notes": ["Within 1.5 eV of the Fermi level the density of states, per eV and atom and averaged over about 0.1 eV, is highest (1.19) at the lower end of that range. Within 1.5 eV of the Fermi level it is lowest (0.32) at the Fermi level."]}, "run_times": {"this_property": ["Our DFT code, r²SCAN single point with density of states (8 atoms, 756 k-points, 4,224-point k-mesh for the density of states, spin-polarised): 89 s on 16 vCPUs (AMD EPYC)."]}}